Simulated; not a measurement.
{"formula": "ZnS", "space_group": "P6_3mc", "property": "point defect", "of": {"defect": "Al on Zn's site", "site": ["Zn", "2b", "1/3", "2/3", 0.1668]}, "method": {"name": "r²SCAN supercell at one k-point, searched from several starting structures in PBEsol, corrected for its size, and set against HSE06's band edges, with the energies of the states that are stable or nearly so from a larger supercell of 192 atoms", "program": "VASP 6.6.1, with our DFT code for the band edges and the permittivity, and pydefect 0.10.1 for the correction", "known_error": "Twenty donors' levels were 0.15 eV from measured ones on average, but the seven deeper than 0.1 eV were 0.4 off and the worst 1.4; formation energies were 0.5 eV off for Schottky and Frenkel pairs, nearly all in halides, and a like calculation of neutral oxygen vacancies was 0.8 eV off; those tests had no larger supercell."}, "notes": ["Only the nearest neighbours are listed, so longer bonds may be left out. An element's sites are numbered in the order in which the structure lists them. HSE06 often makes so wide a gap too narrow, by a few tenths of an eV or, in the widest, by over 2 eV, so levels may lie further from one edge or both than is given, and one just inside the true gap may be missed. The edges' error also passes into the formation energies of charged states, and of those with a shallow or localised carrier.", "The remaining notes are on the crystal's structure and ground state.", "The gap in r²SCAN is typically 20 to 30% too narrow, by our tests."], "caution": "Some of these results are doubtful; see the notes after them.", "structure": {"cell": {"a": 3.81, "c": 18.689}, "sites": [["Zn", "2a", 0, 0, 0], ["Zn", "2b", "1/3", "2/3", 0.1668], ["Zn", "2b", "1/3", "2/3", 0.8332], ["S", "2a", 0, 0, 0.1251], ["S", "2b", "1/3", "2/3", 0.2916], ["S", "2b", "1/3", "2/3", 0.9581]], "relaxed_in": "r²SCAN", "starting_structure": "a calculated one from the Materials Project"}, "values": {"host_band_gap_eV": 3.39, "stable_charges": [1, 0], "transition_levels": [{"charges": "+1/0", "above_valence_band_eV": 3.35, "below_conduction_band_eV": 0.04, "kind": "shallow donor"}], "formation_energy_with_fermi_level_at_valence_band_top_eV": {"+1": -2.02, "0": 1.33, "-1": 5.19}, "formation_energy_with_fermi_level_in_mid_gap_eV": -0.33, "growth_for_these_energies": {"favours_the_defect": "most", "chemical_potentials_from_elements_at_0_K_eV": {"Al": -0.29, "Zn": 0.0}, "in_equilibrium_with": ["elemental Zn", "solid ZnAl₂S₄ from the Materials Project"]}}, "measured": ["Measured on ZnS (phase not stated): defect level below the conduction band 0.074 eV (single crystal, for Al, shallow donor, thermal ionisation energy).", "Measured on ZnS (phase not stated): defect level below the conduction band 100 meV, or 0.1 eV (for Al, donor).", "Measured on ZnS (phase not stated): defect level below the conduction band 100 meV (for Al, donor).", "Measured on ZnS (phase not stated): defect level below the conduction band 0.1 eV (for Al, donor, Al on Zn site)."], "ground_state": {"method": "r²SCAN", "program": "our DFT code", "energy_above_hull_meV_per_atom": 0, "magnetic_order": "none"}, "notes_on_the_results": {"notes": ["Charges from +1 to −1 were calculated, in a supercell of 84 atoms whose images lie 10.1 Å apart. There, at one mean-value k-point, away from Γ, VASP relaxed 39 defect structures with PBEsol, and then, with r²SCAN, the best at each charge that the defect held. A relaxation stops, often at its first step in the second functional, once it is predicted to gain under 4 meV more in the first or 8 meV in the second, and that gain is counted. One that runs out of steps may have up to 50 meV left. The size correction (after Kumagai and Oba) uses a static permittivity of 8.4 to 8.6 by axis. Each of three sites of Zn had its own search through the charges. The numbers here are for the site Zn2, on which the defect costs least in r²SCAN, to within 0.05 eV, at a charge of +1.", "Aligned by the mean electrostatic potential, HSE06's valence-band top lies 0.46 eV below r²SCAN's, and its conduction-band bottom 0.20 eV above r²SCAN's, whose gap is 2.73 eV with the supercell's settings. Unless it is said below, a deep level stays put while those edges move, so its depth changes by that edge's shift.", "With r²SCAN, VASP also relaxed the states that are stable or nearly so in a larger supercell, of 192 atoms whose images lie 15.2 Å apart, and corrected them likewise. That changed their energies by −0.01 eV at +1. The results include those changes, while the structures and any other state's energy are the first cell's. Counting from the valence-band top, the first cell alone gave (+1/0) shallow, about 0.039 eV from the conduction-band bottom by a hydrogen-like model.", "The level (+1/0) is shallow: no deeper state of its electron was found by a search that began in PBEsol, and a hydrogen-like model with a calculated band mass of 0.2 free-electron masses binds it by roughly 0.039 eV. No negative state was found to be stable in the gap (though the crossing (+1/−1) lies only 0.21 eV inside the conduction band).", "At a charge of +1, it has 4 S at 2.27 Å, where Zn had 4 S at 2.33 Å.", "At a charge of −1 it or the atoms near it can rearrange, but the best such structure that was found misses being stable by 0.46 eV where it comes nearest: it has 4 S at 2.33 to 2.53 Å and 2 Zn at 2.59 to 2.82 Å, where Zn had 4 S at 2.33 Å, and lies 0.5 Å off the site, and one Zn atom has moved 0.9 Å towards the defect's site.", "The levels on the other sites are only for information, and are from r²SCAN's energies in the first supercell, counted from HSE06's valence-band top. On Zn3 it costs 0.01 eV more in mid-gap, and has (+1/0) shallow, about 0.039 eV from the conduction-band bottom by a hydrogen-like model. On Zn1 it costs 0.02 eV more in mid-gap, and has (+1/0) shallow, about 0.039 eV from the conduction-band bottom by a hydrogen-like model.", "With the Fermi level less than 2.02 eV above the valence-band top its energy is below zero, so it would form until it had pushed the Fermi level back.", "Another form of this crystal is 1 meV per atom lower, so this one may be unstable to a distortion that this supercell can't hold."]}, "run_times": {"this_property": ["Our DFT code, r²SCAN single point (12 atoms, 72 k-points): 22 s on 4 vCPUs (Intel Xeon).", "Our DFT code, HSE06 single point (12 atoms, 72 k-points): 31 s on 16 vCPUs (AMD EPYC).", "Our DFT code, r²SCAN single point with band energies (12 atoms, 128 k-points, bands at 4 k-points): 31 s on 4 vCPUs (Intel Xeon).", "Our DFT code, r²SCAN DFPT Γ-point phonons, permittivity and Born charges with their ground state (12 atoms, 98 k-points, further k-points of its own for the field's response): 44 s on 16 vCPUs (AMD EPYC).", "pydefect, finite-size charge corrections, 52 runs: 2 to 5 s each on 4 vCPUs, summing to 2.3 min.", "Its runs, timed or not, include those on the perfect crystal, and any on an element, but not those behind its hull of competing phases."]}}